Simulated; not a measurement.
{"formula": "Ba2CaAl", "space_group": "Imm2", "property": "magnetic ground state among collinear orders", "method": {"name": "r²SCAN", "program": "dft", "known_error": "On metals with no moment on V to Ni or in an f shell in our tests, it told rightly whether a magnet has a net moment or is an antiferromagnet in 4 of 7, gave moments to 7 of 18 that have no magnetic order, and made weak magnets' moments several times too large. Its competing phases and elements may have used any of our builds. Put on one zero, their energies agreed within 0.13 meV per atom in nine of ten, but about one magnetic run in fifty ended in another state."}, "notes": ["The moments are spins alone, and a site's is that within a sphere whose radius is about 0.4 of its atom's shortest bond.", "A label such as Ba1 counts that element's sites, in the structure's order.", "The polarisation is averaged over about 0.1 eV."], "caution": "Some of these results are doubtful; see the notes after them.", "structure": {"cell": {"a": 4.134, "b": 6.265, "c": 13.734}, "sites": [["Ba", "2a", 0, 0, 0], ["Ba", "2b", 0, 0.5, 0.1902], ["Ca", "2a", 0, 0, 0.3803], ["Al", "2b", 0, 0.5, 0.7063]], "relaxed_in": "r²SCAN", "starting_structure": "a calculated one from the Alexandria database"}, "values": {"magnetic_order": "ferrimagnetic", "kind_of_order_is_decided_in_this_method": false, "net_moment_μB_per_formula_unit": 0.04, "magnetisation_T": 0.002, "site_moments_μB": {"Ba1": 0.05, "Al": -0.05}, "spin_polarisation_at_fermi_level_percent": 6, "list_of_orders": [{"order": "weak moments", "energy_meV_per_magnetic_atom": -27}, {"order": "the ground state's order", "energy_meV_per_magnetic_atom": -21}, {"order": "no moments", "energy_meV_per_magnetic_atom": 0}]}, "ground_state": {"method": "r²SCAN", "program": "dft", "energy_above_hull_meV_per_atom": 76}, "notes_on_the_results": {"notes": ["By their coarse meshes of k-points, the list's energies can be several meV off.", "The magnetic order is undecided, since the lowest states are too close to rank with confidence. The values are for one of them. Spins are opposed in all of the Al–Ba1 pairs at 3.51 Å and in none of the Al–Al pairs at 4.13 Å. DFT often gives a metal weak moments that the real one lacks, so this one's may not be real.", "No state is clearly lower than this one, of those found from seven collinear starts. The list's distances and energies, per magnetic atom, are from rougher runs with fewer k-points, on the structure relaxed from parallel spins. With the two compared states relaxed and with the full k-points, the best other state whose large spins aren't parallel lies 2.6 meV per magnetic atom higher. One rougher run, whose opposed spins are slight within the atomic spheres, ended level with parallel spins, and isn't counted among the other states. The atoms that count as magnetic here are half of the Ba and all of the Al."]}}